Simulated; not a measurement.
{"formula": "Y5InSi2", "space_group": "I4/mcm", "property": "magnetic ground state among collinear orders", "method": {"name": "r²SCAN", "program": "dft", "known_error": "On metals with no moment on V to Ni or in an f shell in our tests, it told rightly whether a magnet has a net moment or is an antiferromagnet in 4 of 7, gave moments to 7 of 18 that have no magnetic order, and made weak magnets' moments several times too large. Its competing phases and elements may have used any of our builds. Put on one zero, their energies agreed within 0.13 meV per atom in nine of ten, but about one magnetic run in fifty ended in another state."}, "notes": ["The moments are spins alone, and a site's is that within a sphere whose radius is about 0.4 of its atom's shortest bond.", "A label such as Y2 counts that element's sites, in the structure's order."], "caution": "Some of these results are doubtful; see the notes after them.", "values": {"magnetic_order": "antiferromagnetic", "kind_of_order_is_decided_in_this_method": true, "net_moment_μB_per_formula_unit": 0.0, "site_moments_μB": {"Y2": [0.08, -0.08]}, "list_of_orders": [{"order": "the ground state's order (spins opposed in none of the Y2–Y2 pairs at 3.64 Å and all at 3.84 Å)", "energy_meV_per_magnetic_atom": -1.5}, {"order": "parallel spins", "energy_meV_per_magnetic_atom": 0}, {"order": "spins opposed in half of the Y2–Y2 pairs at 3.64 Å and half at 3.84 Å", "energy_meV_per_magnetic_atom": 0.1}, {"order": "spins opposed in half of the Y2–Y2 pairs at 3.64 Å and none at 3.84 Å", "energy_meV_per_magnetic_atom": 0.4}]}, "structure": {"cell": {"a": 7.782, "c": 13.851}, "sites": [["Y", "4c", 0, 0, 0], ["Y", "16l", 0.1624, 0.6624, 0.1386], ["In", "4a", 0, 0, 0.25], ["Si", "8h", 0.3617, 0.8617, 0]], "relaxed_in": "r²SCAN", "starting_structure": "a calculated one from the Alexandria database"}, "ground_state": {"method": "r²SCAN", "program": "dft", "energy_above_hull_meV_per_atom": 0}, "notes_on_the_results": {"notes": ["By their coarse meshes of k-points, the list's energies can be several meV off.", "Spins are parallel out to 3.64 Å, and opposed in all of the Y2–Y2 pairs at 3.84 Å and in none at 3.99 Å. Each spin is spread over several atoms or lies between them. The spin density's absolute value adds up to 1.20 μB per formula unit, and the moments within atomic spheres, without their signs, to 0.33. The state that counts as parallel spins has a net moment of 0.89 μB per formula unit. DFT often gives a metal weak moments that the real one lacks, so this one's may not be real.", "This is the lowest state found from 13 collinear starts. The list's distances and energies, per magnetic atom, are from rougher runs with fewer k-points, on the structure relaxed from parallel spins. With the full k-points, and relaxed only where that promised a gain, this state lies 1.1 meV per magnetic atom below parallel spins. Relaxing this order promised next to no gain, so its structure is the one to which the parallel start relaxed. Most of the moment lies outside the spheres of the atoms that count as magnetic, so these energies aren't couplings between those atoms' spins. The list leaves out the starts that lost their opposed spins, or that were compared only on other k-points, and some higher states. On the structure relaxed from parallel spins, this order lies 1.1 meV per magnetic atom below them with the full k-points, and 1.2 below them with a finer mesh. The atoms that count as magnetic here are 4/5 of the Y.", "Another opposed order of its spins, which wasn't relaxed, may lie as low, and would have somewhat different moments and bands."]}}